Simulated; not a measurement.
{"formula": "SrLaGa", "space_group": "Pnma", "property": "Bader charges", "method": {"name": "r²SCAN, with Bader's analysis of the density", "program": "our DFT code", "known_error": "In our tests on over 100 crystals, our DFT code's and VASP's mean charges of an element differed by 0.01 e in the median, and by about 0.3 e at most, in perchlorates, where our DFT code's match a calculation with all the electrons."}, "notes": ["A Bader charge is not an oxidation state: in a salt it's usually smaller, and in an alloy it also counts how the atoms share the space.", "Our own script averages the atoms' charges, and gives any maximum of the density on a bond between two like atoms of a non-metal or metalloid to those atoms.", "Electrons between the atoms, as in an electride, count as an atom's unless the density has a maximum there."], "caution": "The crystal's structure or ground state is in some doubt; see the notes after the results.", "structure": {"cell": {"a": 8.074, "b": 5.339, "c": 9.183}, "sites": [["Sr", "4c", 0.016, 0.25, 0.1888], ["La", "4c", 0.169, 0.25, 0.5889], ["Ga", "4c", 0.2834, 0.25, 0.9114]], "relaxed_in": "r²SCAN", "starting_structure": "a calculated one from the Alexandria database"}, "values": {"mean_charges_e": {"Sr": 1.19, "La": 1.04, "Ga": -2.23}, "mean_basin_volumes_Å3": {"Sr": 23.5, "La": 29.8, "Ga": 45.6}}, "ground_state": {"method": "r²SCAN", "program": "our DFT code", "energy_above_hull_meV_per_atom": 8, "magnetic_order": "none"}, "notes_on_the_results": {"notes": ["The remaining notes are on the crystal's structure and ground state.", "The ground state's bands, in r²SCAN, touch or overlap only slightly, and that functional can close a real gap."]}, "run_times": {"this_property": ["Our DFT code, r²SCAN single point with Bader charges (12 atoms, 224 k-points): 17 s on 16 vCPUs (AMD EPYC)."]}}